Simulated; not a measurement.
{"formula": "MgZrAu", "space_group": "P-62m", "property": "magnetic ground state among collinear orders", "method": {"name": "r²SCAN", "program": "dft", "known_error": "On metals with no moment on V to Ni or in an f shell in our tests, it told rightly whether a magnet has a net moment or is an antiferromagnet in 4 of 7, gave moments to 7 of 18 that have no magnetic order, and made weak magnets' moments several times too large. Its competing phases and elements may have used any of our builds. Put on one zero, their energies agreed within 0.13 meV per atom in nine of ten, but about one magnetic run in fifty ended in another state."}, "notes": ["The values leave out spin–orbit coupling."], "caution": "Some of these results are doubtful; see the notes after them.", "values": {"magnetic_order": "none", "kind_of_order_is_decided_in_this_method": true, "net_moment_μB_per_formula_unit": 0.0}, "structure": {"cell": {"a": 6.947, "c": 4.272}, "sites": [["Mg", "3f", 0.247, 0, 0], ["Zr", "3g", 0.5828, 0, 0.5], ["Au", "1b", 0, 0, 0.5], ["Au", "2c", "1/3", "2/3", 0]], "relaxed_in": "r²SCAN", "starting_structure": "a calculated one from the Open Quantum Materials Database"}, "ground_state": {"method": "r²SCAN", "program": "dft", "energy_above_hull_meV_per_atom": 34}, "notes_on_the_results": {"notes": ["The crystal's relaxation moved far from the starting structure.", "The crystal lies 34 meV per atom above another structure of this formula, one built by analogy with a form of ScMgAu, in space group P6_3/mmc.", "No lower state came from starting with parallel or opposed spins."]}}